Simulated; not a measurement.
{"formula": "Cs2PdF6", "space_group": "Fm-3m", "property": "lattice thermal conductivity", "of": {"temperature_K": 600}, "method": {"name": "the phonons' Boltzmann equation with three-phonon, four-phonon and isotope scattering, and wave-like tunnelling between branches, on forces from r²SCAN", "program": "The DFT code, phono3py 4.13 and FourPhonon 1.3, with our own scripts for the force constants", "known_error": "In our tests near 300 K, some in PBEsol, crystals that were too anharmonic for this method or had imaginary modes came out at 0.3 to 4 times the measured value."}, "notes": ["Wavevectors q are in the reciprocal axes of the conventional cell.", "The remaining notes are on the crystal's structure and ground state.", "In our tests on compounds of Rh, Ir, Pd, Pt or Au with oxygen or a halogen, the gap in r²SCAN was typically 30 to 50% narrower than HSE06's, which may itself be too wide."], "caution": "Some of these results are doubtful; see the notes after them.", "structure": {"cell": {"a": 9.012}, "sites": [["Cs", "8c", 0.25, 0.25, 0.25], ["Pd", "4a", 0, 0, 0], ["F", "24e", 0.213, 0, 0]], "relaxed_in": "r²SCAN", "starting_structure": "a measured one from the Crystallography Open Database"}, "values": {"conductivity_W_per_m_K": null}, "ground_state": {"method": "r²SCAN", "program": "dft", "energy_above_hull_meV_per_atom": 0, "magnetic_order": "none"}, "notes_on_the_results": {"notes": ["The conductivity isn't settled, since at 600 K the calculated widths of its phonons are on average 27.5% of their frequencies, counting none as over 100%, and we trust this perturbation theory only up to 8%. Without four-phonon scattering, whose calculated rates are unsure once they are so high, the mean width would be 3.2%. The fitted force constants give no imaginary phonon.", "The solution itself came to 0.74 W/(m K), as a mean over directions. That and the figures below may be far off, and count as no values. In our tests, crystals that were too anharmonic mostly came out at 0.4 to 0.9 times their measured conductivities, but CuI at 4 times. The force constants were fitted to the forces in 56 randomly displaced supercells, with Born charges found by perturbation theory with r²SCAN.", "The heat capacity is 1.95 MJ/(m³ K). In displacements as large as classical thermal motion's, the cubic forces are 29% of the harmonic ones. The strongest bonds set that figure, which says little of a loosely held atom. Over all the modes, most of which carry little heat, the phonons' widths are on average 27.5% of their frequencies, and would be 3.2% without four-phonon scattering. Four-phonon collisions make 31% of the scattering of those that carry the heat.", "Half of the heat is carried by phonons below 27 cm⁻¹, and nine tenths below 60, in a spectrum that reaches 613 and whose widest gap runs from 287 to 533. Half is carried by free paths of over 4.1 nm, in modes that hold 1.2% of the heat capacity. Half is carried by phonons that are faster than 1.3 km/s, and half by those that live longer than 2.7 ps. These medians follow whichever modes still carry the heat, so more scattering can raise them.", "By frequency, in steps of 10 cm⁻¹ from zero, the shares of the heat are 12, 26, 17, 17, 12, 6 and 6%, with 4% above 70. By branch, counted from the lowest at each wavevector, the first 6 carry 29, 28, 29, 1, 4 and 5%, and the other 21 together 3%.", "These are the 8 modes with the largest shares of the heat on this mesh of 1,331 wavevectors, each with its number of equivalent wavevectors, its frequency, speed and lifetime, and their joint share: branch 3 at q = (1/11, 1/11, 1/11), ×8, 14 cm⁻¹, 2.5 km/s, 12 ps, 5.4%; branch 3 at q = (2/11, 0, 0), ×6, 17 cm⁻¹, 2.4 km/s, 17 ps, 5.3%; branch 1 at q = (1/11, 1/11, 1/11), ×8, 8 cm⁻¹, 1.3 km/s, 37 ps, 4.5%; branch 2 at q = (1/11, 1/11, 1/11), ×8, 8 cm⁻¹, 1.3 km/s, 37 ps, 4.5%; branch 3 at q = (3/11, 1/11, 1/11), ×24, 27 cm⁻¹, 2.3 km/s, 3.0 ps, 2.6%; branch 2 at q = (3/11, 1/11, 1/11), ×24, 15 cm⁻¹, 1.3 km/s, 8.8 ps, 2.5%; branch 1 at q = (2/11, 2/11, 0), ×12, 12 cm⁻¹, 1.3 km/s, 17 ps, 2.4%; branch 3 at q = (2/11, 2/11, 0), ×12, 23 cm⁻¹, 2.4 km/s, 4.2 ps, 2.0%. The modes nearest Γ also stand for the longer waves that the mesh misses, so their shares, and those of the lowest frequencies, depend on the mesh. The four-phonon rates are sampled at random, so the lifetime and share of a mode that is scattered mostly that way can be far off.", "It would be 38% higher without four-phonon scattering, the same with one isotope of each element, and the same by relaxation times. Tunnelling between modes gives 56% of it, or 0.41 W/(m K), which is left out of the shares of the heat above. Our own correction for the longest sound waves, which phono3py's mesh samples poorly, gives 5% of the conductivity. In grains of 100 nm, whose walls scatter every phonon, it is 0.70 W/(m K), or 95% as much. That includes 0.41 W/(m K) of tunnelling, which was calculated again with the walls' scattering added to the modes' widths. Of the heat in those grains, tunnelling aside, half is carried below 30 cm⁻¹ and nine tenths below 61, and the lowest three branches carry 85%. Tunnelling isn't calculated again for the mean values without four-phonon scattering and with one isotope of each element, but is held at 0.41 W/(m K).", "By the fitted force constants, the lowest optical mode at Γ is 63 cm⁻¹, with 100% of its kinetic energy on Cs; and the lowest mode of the waves that double the cell, at L, is 31 cm⁻¹, moving the atoms mostly across the wavevector, with 51% of its kinetic energy on Cs, 24% on F and 24% on Pd. Under 40 cm⁻¹ the fit can be off by tens of cm⁻¹, and can hide a weak instability. A mode can be low because its atoms are heavy, so these shares needn't show which atom is held most loosely.", "At 600 K its phonons are strongly damped. Heat then also shifts their frequencies, which is left out, and can change the value by a third or more.", "A separate calculation of its harmonic spectrum, by frozen waves, found no imaginary mode at its own wavevectors."]}, "run_times": {"this_property": ["Drawing of randomly displaced supercells: 1 s on 4 vCPUs (Intel Xeon).", "r²SCAN single point, 48 runs: from 10 s (27 atoms, 4 k-points) to 27 s (36 atoms, 2×2×2 k-mesh) on 4 vCPUs (AMD EPYC), summing to 14 min.", "r²SCAN single point, 12 runs (45 atoms): from 9 s (2×2×2 k-mesh) to 15 s (12 k-points) on 16 vCPUs (AMD EPYC), summing to 2.1 min.", "r²SCAN DFPT permittivity and Born charges with their ground state (9 atoms, 5×5×5 k-mesh, further k-points of its own for the field's response): 20 s on 4 vCPUs (AMD EPYC).", "phono3py and FourPhonon, phonon Boltzmann transport with three-phonon scattering and randomly sampled four-phonon processes, after a fit of force constants to given forces (9 atoms, 1,331 three-phonon q-points): 59 s on 16 vCPUs (AMD EPYC).", "Together these used 1.8 vCPU-hours."]}}